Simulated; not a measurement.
{"formula": "Ti3FeRu4", "space_group": "P4/mmm", "property": "magnetic moments under pressure", "method": {"name": "r²SCAN, from cells of slightly less and more volume with the shape and atoms relaxed, at 0 K", "program": "dft", "known_error": "In our tests of r²SCAN on three strongly magnetic metals, the net moment's fall with pressure was within 12% of the measured one in two of them, but three times too small in YFe₂, and in 29 crystals whose d ln m/d ln V was 1 or more, another meta-GGA found no magnetic order in half, and typically differed by a factor of two in the rest."}, "notes": ["The remaining notes are on the crystal's structure and ground state.", "r²SCAN puts the magnetic metals Cr, Fe and Co too low in energy beside many of their compounds, so one that has been made can seem unstable, most of all where that element is among its competing phases.", "r²SCAN can give a metal moments that are too large, or that the real one lacks, and can choose the wrong order."], "caution": "The crystal's structure or ground state is in some doubt; see the notes after the results.", "structure": {"cell": {"a": 3.059, "c": 12.085}, "sites": [["Ti", "1a", 0, 0, 0], ["Ti", "2g", 0, 0, 0.2562], ["Fe", "1b", 0, 0, 0.5], ["Ru", "2h", 0.5, 0.5, 0.1261], ["Ru", "2h", 0.5, 0.5, 0.3781]], "relaxed_in": "r²SCAN", "starting_structure": "a calculated one from the Alexandria database"}, "values": {"log_moment_slope_with_log_volume": 0.51, "hydrostatic_bulk_modulus_GPa": 227}, "ground_state": {"method": "r²SCAN", "program": "dft", "energy_above_hull_meV_per_atom": 12, "magnetic_order": "ferromagnetic", "kind_of_order_is_decided_in_this_method": false}, "notes_on_the_results": {"notes": ["With 2% less and more volume (steps of 0.02 in ln V), and the shape and atoms relaxed, in the same magnetic order, the pressure changes by +4.74 and −4.35 GPa, which is a bulk modulus of 227 GPa. Each 1% of volume changes a by 0.33% and c by 0.34%.", "The integral of the spin density's size, which is 0.63 μB per atom, changes by −1.02% when squeezed and by +1.04% when stretched, so d ln m/d ln V is 0.51. The net moment changes by −0.027 and +0.023 μB per formula unit.", "The remaining notes are on the crystal's structure and ground state.", "The magnetic order is undecided, since the lowest states are too close to rank with confidence."]}, "run_times": {"this_property": ["r²SCAN relaxation in a fixed cell, 5 runs (8 atoms, 768 k-points, spin-polarised): from 8 s (1 step) to 18 s (3 steps) on 16 vCPUs, summing to 63 s."]}}